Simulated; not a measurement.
{"formula": "Sr2LaGaO5", "space_group": "Fmmm", "property": "Seebeck coefficient against doping and temperature", "of": {"carriers": "holes"}, "method": {"name": "Boltzmann equation at a constant relaxation time, on HSE06's bands with spin–orbit coupling, as our own script fitted them to its levels and r²SCAN's", "program": "The DFT code and BoltzTraP2 26.3.1", "known_error": "In our only tests with gaps over 1 eV in r²SCAN, on three oxides and TiCoSb, whose gaps reach 2.2 eV, it fell short of all 14 measured coefficients, typically by a third."}, "notes": ["BoltzTraP2 interpolated the bands from 335 k-points that symmetry leaves distinct, and misses further points near the edges by about 2 meV.", "Each mass is that of one parabolic band with as many holes and the same conductivity or Seebeck coefficient.", "While one sign of carrier conducts, the coefficient depends on how the relaxation time changes with energy, and not on its length. The second set of values has scattering in proportion to the density of states, which in doped crystals missed measurements by more, nearly always falling short, and sometimes had the wrong sign.", "Doping only moves the Fermi level in the static crystal's bands, which is crude at 10²¹ per cm³. Phonon drag and polarons are left out, and whether the crystal can be so doped or so heated isn't calculated.", "The remaining notes are on the crystal's structure and ground state.", "The gap in r²SCAN is typically 20 to 30% too narrow, by our tests."], "caution": "Some of these results are doubtful; see the notes after them.", "structure": {"cell": {"a": 9.583, "b": 9.702, "c": 11.353}, "sites": [["Sr", "8f", 0.25, 0.25, 0.25], ["Sr", "8g", 0.1734, 0, 0], ["La", "8h", 0, 0.3208, 0], ["Ga", "8i", 0, 0, 0.2486], ["O", "8e", 0.25, 0.25, 0], ["O", "16m", 0, 0.1474, 0.1463], ["O", "16n", 0.1429, 0, 0.356]], "relaxed_in": "r²SCAN", "starting_structure": "a calculated one from the Materials Project"}, "values": {"net_doping_per_cm3": [1e+18, 1e+19, 1e+20, 1e+21], "seebeck_coefficient_microvolt_per_K": {"300 K": [592, 395, 206, 76], "600 K": [699, 501, 307, 141], "900 K": [762, 564, 367, 184]}, "seebeck_coefficient_with_scattering_by_density_of_states_microvolt_per_K": {"300 K": [526, 330, 146, 25], "600 K": [621, 424, 230, 65], "900 K": [682, 484, 288, 109]}, "seebeck_coefficient_by_axis_microvolt_per_K": {"a": {"300 K": [594, 397, 208, 74], "600 K": [694, 496, 302, 128], "900 K": [749, 550, 354, 167]}, "b": {"300 K": [589, 392, 204, 89], "600 K": [745, 547, 357, 217], "900 K": [834, 636, 440, 257]}, "c": {"300 K": [554, 356, 164, 96], "600 K": [692, 494, 306, 197], "900 K": [806, 609, 415, 250]}}, "conductivity_over_relaxation_time_1e18_per_ohm_m_s": {"300 K": [0.027, 0.27, 2.7, 21], "600 K": [0.023, 0.23, 2.2, 19], "900 K": [0.018, 0.18, 1.8, 16]}, "conductivity_over_relaxation_time_by_axis_1e18_per_ohm_m_s": {"a": {"300 K": [0.071, 0.71, 7.0, 57], "600 K": [0.059, 0.59, 5.7, 48], "900 K": [0.045, 0.45, 4.4, 38]}, "b": {"300 K": [0.0074, 0.073, 0.71, 5.4], "600 K": [0.0067, 0.067, 0.67, 6.7], "900 K": [0.0073, 0.073, 0.73, 7.6]}, "c": {"300 K": [0.0034, 0.033, 0.3, 1.1], "600 K": [0.0021, 0.021, 0.2, 1.6], "900 K": [0.0019, 0.019, 0.18, 1.8]}}, "fermi_level_below_the_valence_band_top_eV": {"300 K": [-0.11, -0.05, 0.02, 0.14], "600 K": [-0.29, -0.17, -0.04, 0.11], "900 K": [-0.5, -0.32, -0.14, 0.07]}, "conductivity_mass_in_electron_masses": {"300 K": [1.0, 1.0, 1.1, 1.3], "600 K": [1.2, 1.3, 1.3, 1.5], "900 K": [1.6, 1.6, 1.6, 1.8]}, "seebeck_mass_in_electron_masses": {"300 K": [2.1, 2.2, 2.2, 2.6], "600 K": [2.5, 2.5, 2.5, 2.8], "900 K": [2.7, 2.7, 2.7, 2.8]}, "highest_power_factor_over_relaxation_time_1e10_W_per_m_K2_s": {"300 K": 13, "600 K": 37, "900 K": 54}, "doping_at_that_power_factor_per_cm3": {"300 K": 3e+20, "600 K": 1e+21, "900 K": 1e+21}, "seebeck_coefficient_at_that_power_factor_microvolt_per_K": {"300 K": 131, "600 K": 141, "900 K": 184}, "gap_of_these_bands_eV": 4.98}, "ground_state": {"method": "r²SCAN", "program": "dft", "energy_above_hull_meV_per_atom": 4, "magnetic_order": "none"}, "notes_on_the_results": {"notes": ["The bands are r²SCAN's, corrected by a fit to HSE06's own levels at 49 k-points. Near the edges the fit misses a point that is left out of it by about 9 meV, on average.", "The bands have a gap of 4.98 eV, against a gap of 3.96 eV in r²SCAN with spin–orbit coupling. HSE06 places f bands only roughly, so these results would be unreliable if the narrow f bands of La lay near a band edge, which this calculation doesn't tell.", "Within 0.3 eV of their top, the valence bands have maxima at Γ (one valley), at the zone-boundary point k = (0, 0, 1) (one valley, 0.17 eV lower), at the zone-boundary point k = (0, 1, 0) (one valley, 0.20 eV lower), at the zone-boundary point k = (0, 1, 0) (one valley, 0.26 eV lower) and further off at other points. Here k is in the reciprocal axes of the conventional cell. Valleys with a barrier of under 15 meV between them count as one.", "The values without an axis are for grains of all orientations side by side. It can conduct under 5% as well along c as it does at best, so the coefficient there is of little use.", "The highest power factor is sought among the dopings of 10¹⁷ to 10²¹ per cm³ that give the coefficient the carriers' own sign, and leave the Fermi level within 0.5 eV of the gap. At 600 and 900 K it is still rising at one of those limits."]}, "run_times": {"this_property": ["r²SCAN+SOC single point with band energies, 8 runs (18 atoms, 32 k-points): from 14 s (bands at 7 k-points) to 93 s (bands at 85 k-points) on 16 vCPUs (AMD EPYC), summing to 5.2 min.", "Gaussian-process model of a hybrid's correction to the bands, 4 runs: 2 to 3 s each on 4 vCPUs (AMD EPYC), summing to 10 s.", "HSE06+SOC single point with band energies, 3 runs (18 atoms, 16 k-points, light settings): from 1.7 min (bands at 12 k-points) to 2.9 min (bands at 18 k-points) on 16 vCPUs (AMD EPYC), summing to 6.5 min.", "BoltzTraP2, band interpolation and Boltzmann transport (18 atoms, 12 bands, 335 irreducible k-points): 6 s on 4 vCPUs (AMD EPYC).", "BoltzTraP2, band interpolation and search for valleys (18 atoms, 12 bands, 335 irreducible k-points): 3 s on 4 vCPUs (AMD EPYC).", "Together these used 3.2 vCPU-hours."]}}